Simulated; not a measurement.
{"material": "amorphous SiO₂/largely crystalline HfO₂ with an oxide layer of 75% Be and 25% Ga", "family": "dipole layers between amorphous silica and largely crystalline hafnia", "design": {"dopant": "Ga", "codopant": "Be", "share": 75}, "added_cations_1e14_per_cm2": {"Be": 5.44, "Ga": 1.81}, "method": "Learned potentials made this structure. NEP89 quenched the two films, and PET-MAD relaxed them, and then, with every mass set to 25 u, melted the middle of the stack at 5000 K, held it at 3200 K for 4.5 ps, cooled it to 1400 K in 9 ps and then to 100 K, and relaxed it. r²SCAN at 500 eV (PAW, Γ point, dipole correction) then relaxed it for up to 12 steps, towards 0.12 eV/Å. Atoms tagged 0 stayed where the potentials put them, and those tagged 2 moved as one body. The undoped stacks' and crystalline oxides' values were calculated beforehand in the DFT code, with the same PAW files. A threshold shift is the vacuum step of a blank, which is the same stack with a layer of HfO₂, less this stack's.", "check_against_measurements": "This method missed its check: for six elements, differences between mean shifts were 0.32 V off, where 0.25 was allowed and predicting no change gives 0.44. That supports a large change's direction, and not its size. The other quantities are unchecked. No measured shift was compared for Be. No measured shift was compared for Ga.", "limits": "There is no silicon channel, gate metal or fixed charge, and the layer was put at the interface by hand. The potentials have no explicit long-range electrostatics. PET-MAD's energies favour large dipoles more than r²SCAN's do, so it probably exaggerates differences between layers. The slab's free faces can set its gap. The melt's height is fixed by an assumed volume for each oxide, which the added thickness mostly repeats.", "note": "This is one small glass. Its step scatters from glass to glass by 0.6 to 1.2 V, depending on the layer, so only the mean of many is a prediction. A state's shares are as the DFT code divides it among the atoms, and another division would give other shares.", "zero_of_the_shifts": "The blank only adds HfO₂ to HfO₂, which should shift nothing, yet its vacuum step lies 0.26 ± 0.05 V from that of the stack with no layer, for an unknown cause. So the zero of these shifts is unsure by about that much, and those from the blank were mostly more negative than the measured ones.", "threshold_shift_of_all_cells_V": {"mean": 0.144, "standard_error": 0.078, "cells": 127, "mean_from_the_stack_with_no_layer": 0.412}, "r2SCAN": {"vacuum_step_hafnia_less_silica_eV": -1.733, "slab_gap_eV": 4.312, "highest_filled_state_shares": {"O": 0.93, "Si": 0.0, "Hf": 0.06, "Be": 0.0, "Ga": 0.0}, "lowest_empty_state_shares": {"O": 0.39, "Si": 0.0, "Hf": 0.59, "Be": 0.01, "Ga": 0.0}, "threshold_shift_V": 0.679, "largest_force_left_eV_per_angstrom": 0.096, "dopants": {"Be": {"effective_coordination_number": 3.06, "oxygen_bond_angstrom": 1.571, "share_of_its_oxygens_on_Si": 0.27, "share_of_its_oxygens_on_Hf": 0.8}, "Ga": {"effective_coordination_number": 4.17, "oxygen_bond_angstrom": 1.869, "share_of_its_oxygens_on_Si": 0.33, "share_of_its_oxygens_on_Hf": 0.78}}, "Si_O_Si_bridges": 43, "oxygens_on_one_Si": 10, "O_O_bonds": 0}, "structure_from_the_learned_potentials": {"cell_angstrom": [10.5, 10.5, 28.0], "elements": "O Si O O O Si Si Si Si O O Si O O Si O O Si O O O Si O O O O O Si Si Si O O O O O Si O Si O Si O O O Si Si O O O Si Si O O Si O Si O O O O O O Si O O Si O O O O O O Si Hf O O Hf O Hf O Hf O O Hf O Hf O O O O O Hf Hf Hf O O Hf O O O Hf O Hf O Hf O O O O Hf Hf Hf Hf O Hf O O O Hf O O O O O Hf O Hf O O O O Hf O O O O Hf O O O O O Hf O O Be O O O O Be Be O Be Ga O Be O O Ga Be O", "tags": "00010110100001111010110111100011010001011100000110011110100001100101011122221121112222111111222122112222111122111222211221212211111221112122221111111111111111111", "positions_angstrom": [[9.705, 2.914, 5.394], [5.353, 4.503, 6.805], [2.316, 9.972, 5.919], [3.645, 3.499, 11.566], [0.91, 6.389, 7.734], [9.29, 6.219, 12.041], [5.51, 7.241, 15.283], [0.956, 6.766, 6.135], [1.669, 7.086, 11.718], [6.154, 0.969, 8.0], [7.594, 1.298, 5.832], [10.492, 2.656, 8.544], [0.578, 3.699, 7.449], [7.864, 8.736, 10.175], [4.9, 2.679, 11.006], [1.543, 7.294, 10.111], [2.059, 10.202, 10.461], [9.18, 1.547, 6.171], [5.346, 10.087, 10.193], [6.654, 5.392, 6.425], [9.633, 2.057, 12.242], [2.398, 9.96, 12.056], [1.204, 1.643, 8.922], [1.521, 0.444, 12.984], [8.333, 6.784, 13.209], [5.408, 1.58, 12.06], [9.108, 4.582, 12.227], [7.882, 5.614, 7.431], [3.874, 9.891, 6.455], [2.011, 6.292, 8.92], [0.295, 6.591, 12.376], [6.423, 6.328, 10.065], [5.508, 2.968, 6.288], [2.739, 5.895, 11.97], [10.183, 0.298, 5.821], [0.75, 9.684, 6.384], [4.953, 0.424, 5.753], [7.766, 7.213, 9.706], [9.308, 1.839, 7.769], [2.437, 4.475, 11.226], [9.961, 10.428, 10.147], [1.095, 3.812, 11.81], [0.666, 5.363, 5.312], [6.073, 1.426, 6.435], [3.725, 6.947, 6.618], [9.153, 5.271, 6.586], [5.13, 4.514, 8.426], [2.235, 4.838, 9.632], [10.059, 3.391, 11.525], [10.303, 4.247, 6.128], [4.221, 5.457, 6.16], [9.908, 3.332, 9.9], [0.909, 0.083, 9.381], [7.498, 0.525, 11.177], [6.311, 4.776, 9.52], [3.804, 10.355, 8.019], [6.108, 3.741, 10.719], [2.442, 7.147, 5.682], [4.506, 8.368, 6.38], [0.769, 9.697, 8.017], [0.193, 8.203, 5.918], [5.956, 0.099, 11.638], [6.281, 9.479, 12.852], [7.91, 7.113, 8.081], [4.909, 0.551, 8.969], [1.975, 8.447, 12.456], [7.689, 4.542, 8.652], [4.402, 1.937, 9.646], [3.37, 6.848, 8.214], [3.968, 9.967, 12.407], [9.007, 6.524, 10.489], [8.647, 9.93, 10.952], [0.872, 6.518, 22.249], [0.864, 2.516, 20.681], [0.872, 5.041, 20.865], [4.37, 1.264, 22.262], [6.183, 5.931, 14.648], [9.877, 4.454, 16.922], [2.622, 5.368, 22.682], [0.809, 2.032, 18.588], [4.66, 3.87, 16.956], [6.3, 6.389, 18.771], [6.119, 3.928, 21.155], [6.122, 0.116, 22.688], [0.868, 1.261, 22.261], [7.868, 10.295, 20.867], [5.975, 1.099, 18.655], [6.645, 0.379, 15.185], [2.879, 6.354, 18.732], [2.59, 3.698, 18.947], [7.906, 9.425, 14.393], [4.341, 2.413, 18.45], [7.87, 6.517, 22.252], [4.366, 7.765, 20.674], [0.87, 10.296, 20.86], [7.977, 5.094, 14.384], [2.619, 2.558, 22.636], [7.865, 2.518, 20.676], [9.285, 3.618, 15.106], [7.861, 2.135, 15.124], [6.122, 7.807, 22.629], [7.869, 1.266, 22.26], [4.371, 10.292, 20.873], [2.62, 3.926, 21.16], [7.477, 2.92, 16.964], [6.232, 8.849, 18.978], [4.254, 0.96, 16.846], [8.031, 5.447, 16.501], [6.12, 9.179, 21.157], [9.619, 9.182, 21.146], [5.983, 10.232, 17.065], [4.478, 7.51, 18.548], [2.418, 5.228, 16.447], [4.37, 6.512, 22.257], [2.614, 7.81, 22.627], [9.612, 2.562, 22.638], [7.866, 7.767, 20.667], [1.04, 7.474, 18.622], [2.684, 1.134, 18.801], [9.621, 5.372, 22.679], [4.369, 5.041, 20.866], [0.681, 2.987, 16.931], [9.62, 7.813, 22.617], [2.726, 10.204, 17.412], [4.366, 2.514, 20.676], [2.618, 9.178, 21.152], [2.615, 8.904, 18.996], [9.829, 8.627, 18.8], [9.424, 3.563, 18.864], [9.667, 0.951, 18.985], [6.396, 4.818, 17.464], [9.621, 0.118, 22.677], [6.12, 5.366, 22.68], [10.45, 6.11, 15.573], [0.557, 5.618, 18.16], [7.912, 1.914, 18.687], [2.615, 0.116, 22.68], [9.351, 8.785, 15.781], [7.869, 5.045, 20.864], [0.872, 7.767, 20.663], [6.117, 2.558, 22.631], [9.618, 3.93, 21.161], [4.348, 8.924, 17.118], [7.989, 0.229, 17.345], [2.16, 5.025, 18.118], [9.106, 0.613, 14.524], [6.95, 3.434, 14.056], [4.849, 6.399, 16.639], [9.174, 9.556, 12.489], [4.792, 9.021, 13.289], [10.348, 7.645, 15.846], [4.466, 7.98, 14.333], [3.884, 5.091, 16.426], [10.253, 0.595, 13.073], [1.292, 7.851, 16.61], [7.138, 7.594, 19.249], [6.132, 3.634, 19.07], [6.629, 8.365, 15.77], [9.643, 9.921, 17.455], [1.424, 6.298, 16.064], [0.827, 0.201, 17.155]]}, "structure_after_r2SCAN": {"cell_angstrom": [10.5, 10.5, 28.0], "elements": "O Si O O O Si Si Si Si O O Si O O Si O O Si O O O Si O O O O O Si Si Si O O O O O Si O Si O Si O O O Si Si O O O Si Si O O Si O Si O O O O O O Si O O Si O O O O O O Si Hf O O Hf O Hf O Hf O O Hf O Hf O O O O O Hf Hf Hf O O Hf O O O Hf O Hf O Hf O O O O Hf Hf Hf Hf O Hf O O O Hf O O O O O Hf O Hf O O O O Hf O O O O Hf O O O O O Hf O O Be O O O O Be Be O Be Ga O Be O O Ga Be O", "tags": "00010110100001111010110111100011010001011100000110011110100001100101011122221121112222111111222122112222111122111222211221212211111221112122221111111111111111111", "positions_angstrom": [[9.705, 2.914, 5.394], [5.353, 4.503, 6.805], [2.316, 9.972, 5.919], [3.654, 3.488, 11.578], [0.91, 6.389, 7.734], [9.3, 6.293, 12.007], [5.38, 6.992, 14.934], [0.956, 6.766, 6.135], [1.685, 7.086, 11.719], [6.154, 0.969, 8.0], [7.594, 1.298, 5.832], [10.492, 2.656, 8.544], [0.578, 3.699, 7.449], [7.809, 8.769, 10.073], [4.908, 2.66, 11.02], [1.552, 7.292, 10.115], [2.016, 10.198, 10.463], [9.18, 1.547, 6.171], [5.34, 10.048, 10.148], [6.654, 5.392, 6.425], [9.599, 2.066, 12.227], [2.356, 9.967, 12.053], [1.204, 1.643, 8.922], [1.464, 0.429, 12.988], [8.32, 6.878, 13.149], [5.422, 1.527, 12.045], [9.105, 4.639, 12.175], [7.882, 5.614, 7.431], [3.874, 9.891, 6.455], [2.011, 6.292, 8.92], [0.308, 6.596, 12.379], [6.439, 6.31, 10.079], [5.508, 2.968, 6.288], [2.738, 5.882, 11.982], [10.183, 0.298, 5.821], [0.75, 9.684, 6.384], [4.953, 0.424, 5.753], [7.75, 7.225, 9.687], [9.308, 1.839, 7.769], [2.442, 4.465, 11.23], [9.922, 10.482, 10.064], [1.093, 3.803, 11.812], [0.666, 5.363, 5.312], [6.073, 1.426, 6.435], [3.725, 6.947, 6.618], [9.153, 5.271, 6.586], [5.13, 4.514, 8.426], [2.238, 4.838, 9.639], [10.056, 3.4, 11.515], [10.303, 4.247, 6.128], [4.221, 5.457, 6.16], [9.91, 3.348, 9.893], [0.898, 0.092, 9.364], [7.501, 0.522, 11.164], [6.313, 4.761, 9.52], [3.804, 10.355, 8.019], [6.114, 3.713, 10.708], [2.442, 7.147, 5.682], [4.506, 8.368, 6.38], [0.769, 9.697, 8.017], [0.193, 8.203, 5.918], [5.96, 0.054, 11.571], [6.236, 9.304, 12.635], [7.91, 7.113, 8.081], [4.909, 0.551, 8.969], [1.955, 8.451, 12.457], [7.689, 4.542, 8.652], [4.394, 1.918, 9.667], [3.37, 6.848, 8.214], [3.921, 9.992, 12.384], [9.034, 6.6, 10.46], [8.634, 9.923, 10.851], [0.667, 6.098, 21.873], [0.658, 2.096, 20.305], [0.666, 4.621, 20.49], [4.164, 0.844, 21.886], [6.127, 5.794, 14.205], [9.663, 4.036, 16.65], [2.416, 4.947, 22.306], [0.642, 1.612, 18.228], [4.456, 3.529, 16.575], [6.067, 5.987, 18.439], [5.914, 3.507, 20.779], [5.916, -0.304, 22.312], [0.663, 0.841, 21.885], [7.662, 9.874, 20.491], [5.754, 0.724, 18.29], [6.494, 0.128, 14.878], [2.7, 5.952, 18.342], [2.382, 3.301, 18.562], [7.856, 9.14, 14.137], [4.134, 2.035, 18.052], [7.665, 6.097, 21.876], [4.161, 7.345, 20.298], [0.664, 9.876, 20.484], [7.938, 4.96, 14.154], [2.413, 2.138, 22.26], [7.66, 2.097, 20.3], [9.101, 3.318, 14.816], [7.604, 1.937, 14.716], [5.917, 7.387, 22.253], [7.664, 0.846, 21.884], [4.166, 9.872, 20.497], [2.414, 3.505, 20.784], [7.287, 2.566, 16.61], [6.013, 8.442, 18.632], [4.044, 0.619, 16.452], [7.836, 5.133, 16.252], [5.914, 8.759, 20.781], [9.414, 8.762, 20.77], [5.789, 9.886, 16.672], [4.278, 7.138, 18.168], [2.224, 4.853, 16.04], [4.165, 6.092, 21.881], [2.408, 7.39, 22.251], [9.407, 2.141, 22.262], [7.66, 7.347, 20.291], [0.87, 7.088, 18.246], [2.513, 0.73, 18.435], [9.416, 4.952, 22.304], [4.164, 4.621, 20.49], [0.488, 2.596, 16.591], [9.415, 7.392, 22.241], [2.547, 9.837, 17.006], [4.161, 2.093, 20.3], [2.413, 8.758, 20.776], [2.419, 8.51, 18.607], [9.653, 8.229, 18.465], [9.206, 3.179, 18.528], [9.472, 0.567, 18.62], [6.185, 4.449, 17.124], [9.416, -0.303, 22.301], [5.915, 4.946, 22.304], [10.175, 5.749, 15.208], [0.387, 5.227, 17.78], [7.689, 1.507, 18.322], [2.41, -0.305, 22.304], [9.231, 8.468, 15.5], [7.664, 4.624, 20.488], [0.667, 7.346, 20.287], [5.912, 2.138, 22.255], [9.413, 3.509, 20.785], [4.156, 8.567, 16.752], [7.761, -0.223, 17.084], [1.98, 4.634, 17.717], [8.959, 0.406, 14.371], [6.815, 3.374, 13.738], [4.692, 6.058, 16.217], [9.198, 9.466, 12.335], [4.735, 8.916, 13.089], [10.18, 7.294, 15.489], [4.357, 7.805, 14.024], [3.697, 4.754, 16.011], [10.191, 0.555, 13.022], [1.104, 7.438, 16.227], [6.917, 7.194, 18.886], [5.924, 3.234, 18.697], [6.488, 8.101, 15.499], [9.451, 9.556, 17.166], [1.18, 5.882, 15.69], [0.639, -0.183, 16.828]]}, "run_times": ["melt and quench of 2 cells with the learned potential PET-MAD, 64 runs (161 atoms): 1,880 to 5,848 s each on 4 vCPUs (AMD EPYC, Intel Xeon).", "r²SCAN relaxation, 127 runs (161 atoms): 128 to 845 s each on 16 vCPUs (AMD EPYC, Intel Xeon).", "HSE06 single point, 4 runs (161 atoms): 317 to 617 s each on 16 vCPUs (AMD EPYC)."]}